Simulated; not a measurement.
{"formula": "PbBi4Te7", "space_group": "P-3m1", "property": "large polarons", "method": {"name": "r²SCAN+rVV10, by Fröhlich's model and Feynman's solution of it, from the band masses, the Born charges and the vibrations at Γ, with the response to a field in r²SCAN", "program": "dft", "known_error": "In our tests on six simple semiconductors and halides, the electrons' coupling lay within 20% of the value that follows from measurements in five (listed by Devreese, arXiv:cond-mat/0004497) and was half of it in CuCl (whose measured phonon we took from memory), and holes, edges of d or f bands and compounds of Pb, Bi or Po weren't tested."}, "notes": ["Spin–orbit coupling is left out. Where an edge is made of the levels of Pb or Bi or Te, other than s levels, it can change that carrier's mass severalfold, and the other values change with the mass.", "Masses are in electron masses, at the polar phonons' energy from each band edge, and α is the Fröhlich coupling. The model leaves out short-range forces, which can trap a carrier whatever its α.", "The remaining notes are on the crystal's structure and ground state.", "The ground state's two gaps alone don't show whether spin–orbit coupling has inverted the bands.", "Without spin–orbit coupling, the gap in r²SCAN+rVV10 of a compound of Pb, Bi or Po can be far wider than the real one, as it is in PbTe and Bi₂Te₃.", "With spin–orbit coupling a gap in r²SCAN+rVV10 is usually too narrow, unless the bands are inverted, so it needn't be nearer the real one than the gap without."], "caution": "Some of these results are doubtful; see the notes after them.", "structure": {"cell": {"a": 4.423, "c": 24.685}, "sites": [["Pb", "1a", 0, 0, 0], ["Bi", "2d", "1/3", "2/3", 0.1616], ["Bi", "2d", "1/3", "2/3", 0.4179], ["Te", "1b", 0, 0, 0.5], ["Te", "2c", 0, 0, 0.2299], ["Te", "2d", "1/3", "2/3", 0.651], ["Te", "2d", "1/3", "2/3", 0.9207]], "relaxed_in": "r²SCAN+rVV10", "starting_structure": "a calculated one from the Materials Project"}, "values": {"electron_frohlich_coupling": 0.371, "electron_polaron_binding_meV": 5.4, "electron_polaron_mass_m_e": 0.18, "hole_frohlich_coupling": 0.375, "hole_polaron_binding_meV": 5.4, "hole_polaron_mass_m_e": 0.19, "mean_longitudinal_polar_phonon_meV": 15}, "ground_state": {"method": "r²SCAN+rVV10", "program": "dft", "energy_above_hull_meV_per_atom": 1, "magnetic_order": "none"}, "notes_on_the_results": {"notes": ["ε∞ is 24.23 and ε₀ is 82.4, and 1/ε∞ − 1/ε₀, as a mean over directions, is 0.0278. The longitudinal polar modes that screen most lie between 11 and 17 meV.", "Electrons, at A: the conductivity mass is 0.17, and α uses ⟨√m⟩² = 0.19. Summed over the polar modes, α is 0.37, and with a mean phonon of 14 meV the length √(ħ/2mω) is 37.1 Å. The polaron is bound by 5.4 meV, and its mass is 0.18. With the band's anisotropy, the coupling is taken to add to the polaron's mass as α = 0.44 would in a round band. By direction and band, the masses run from about 0.12 to 0.69 or more, so one mass stands for them only roughly.", "Holes, at A: the conductivity mass is 0.18, and α uses ⟨√m⟩² = 0.20. Summed over the polar modes, α is 0.38, and with a mean phonon of 14 meV the length √(ħ/2mω) is 36.7 Å. The polaron is bound by 5.4 meV, and its mass is 0.19. With the band's anisotropy, the coupling is taken to add to the polaron's mass as α = 0.43 would in a round band. By direction and band, the masses run from about 0.13 to 0.59 or more, so one mass stands for them only roughly.", "The lowest vibration at Γ, at 14 cm⁻¹, is too near zero to tell whether the crystal would distort.", "With so narrow a calculated gap, ε∞ and a light band's mass can be far off, and the polarons' values with them.", "Spin–orbit coupling more than halves the gap in r²SCAN+rVV10, so these values, which leave it out, may be far off."]}, "run_times": {"this_property": ["r²SCAN+rVV10 finite-difference Γ-point phonons with their ground state (12 atoms, 144 k-points): 2.2 min on 16 vCPUs (AMD EPYC).", "r²SCAN DFPT permittivity and Born charges with their ground state (12 atoms, 144 k-points, 288-point k-mesh for the density and further k-points of its own for the field's response): 2.4 min on 16 vCPUs (AMD EPYC).", "r²SCAN+rVV10 single point with band energies (12 atoms, 98 k-points, bands at 56 k-points): 13 s on 16 vCPUs (AMD EPYC).", "Together these used 78 vCPU-minutes."]}}